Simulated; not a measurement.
{"conductor": "TiSi (FeB type)", "space_group": "Pnma (62)", "shape": "a free-standing (001) film with both faces ending in Si and Ti that, as cut, lies 1.13 Å above the next layer, of Si and Ti", "atoms_in_the_bare_cut's_repeat": "Ti14Si14", "nominal_thickness_nm_at_r²SCAN's_lattice": 1.75, "series": ["The (001) films of TiSi (FeB type) with both faces ending in Si and Ti that, as cut, lies 1.13 Å above the next layer, of Si and Ti", "Conductors' bare films of about 1.8 nm in thickness"], "about": "The ballistic conductance counts the channels that are open along the current, with the atoms at rest. It's the most that this perfect periodic structure could pass, with ideal contacts, and isn't a resistivity: a real line conducts far less once it's longer than a mean free path, and roughness can scatter its surface's states most.", "method": "Plane-wave PAW DFT in VASP, in r²SCAN, PBEsol and RPBE, at 450 eV, with the datasets Si and Ti_pv, about 15 Å of vacuum and no dipole correction. The structure is r²SCAN's, and in PBEsol and RPBE it's scaled evenly to that method's own bulk volume, without being relaxed again. The self-consistent run, which gives the work function, has a Gaussian smearing of 0.06 eV, and k-points that span 60 Å or more. In its fixed potential we took the bands and their slopes at 91 k-points in r²SCAN. Our own script then continued each level linearly across its cell of that mesh, found the chemical potential at 300 K, and averaged the number of open channels over the electrons' energies. The bulk's values are calculated likewise, along the same direction. The nominal thickness is that of a layer that holds the conductor's atoms at the bulk's mean volume for an atom. The excess energy is at 0 K, over as much of the bulk crystal as its atoms make. 1 fΩ m² is 10⁻¹⁵ Ω m², and one quantum is 77.5 µS.", "structure_found_by": "It's a flat cut through the crystal. It keeps r²SCAN's bulk lattice along its plane, in the shortest repeat. PBEsol relaxed all its atoms, both as cut and from a shaken start with no symmetry. The shaken one ended no lower, to within 9 meV, so r²SCAN then relaxed the other. Longer repeats and other packings weren't searched, so it needn't be the lowest form, and a real film might reconstruct or break up. r²SCAN's relaxation has 0.1 eV of smearing, and k-points that span 40 Å or more. With those it also tried a start with parallel moments and one with mixed signs. No moment of 0.1 μB stayed that lowers the cell by 3 meV, so the final runs start with no spin.", "tests": "Our sums gave free electrons' exact conductance within 1% in one, two and three dimensions, but they can miscount at a node or a small gap, usually upwards, unless the mesh there is very fine. Several metals' bulk conductances are within about 1% of those that a second code, our DFT code, gave by another method, and CoSi's and CuAl2's within 3%. A finer mesh moved most tested bulks' by at most about 1%. In seven films, of Cu, Ru, Mo, NiAl, MoP, CoSi and NbAs, a cutoff of 600 eV, 5 Å more vacuum, denser k-points or a finer mesh for the bands moved r²SCAN's conductance by at most 1.1%, its excess energy by 0.4% and its work function by 0.03 eV (0.7%). ", "lab_check": "The conductance hasn't been checked against measurements. The work functions missed our check, on 24 clean faces of ten elements, in films of 1.5 nm or more, against Derry, Kern and Worth's recommended values (as arXiv:1902.07811 quotes them). On average r²SCAN's were 0.28 eV (5.9%) off, PBEsol's 0.20 eV (4.2%) and RPBE's 0.41 eV (8.7%), mostly too low, where our mark was 5%. Their changes between faces were 38 to 43% off, against a mark of 35%, though about 89% had the right sign.", "results": {"r²SCAN": {"ballistic_conductance_along": {"[010]": {"in_quanta_of_2e2_over_h_per_nm_of_width": 5.34, "per_area_of_the_cross_section_per_fOhm_m2": 0.237, "the_bulk's_per_fOhm_m2": 0.251, "over_the_bulk's": 0.943, "quanta_with_the_chemical_potential_shifted_by_eV": {"-0.2": 7.85, "-0.1": 7.29, "+0.1": 6.09, "+0.2": 6.41}, "conductivity_over_the_bulk's_if_all_states_had_one_lifetime": 0.628}, "[100]": {"in_quanta_of_2e2_over_h_per_nm_of_width": 4.66, "per_area_of_the_cross_section_per_fOhm_m2": 0.207, "the_bulk's_per_fOhm_m2": 0.239, "over_the_bulk's": 0.866, "quanta_with_the_chemical_potential_shifted_by_eV": {"-0.2": 5.02, "-0.1": 4.52, "+0.1": 5.3, "+0.2": 4.85}, "conductivity_over_the_bulk's_if_all_states_had_one_lifetime": 0.481}}, "density_of_states_at_the_chemical_potential_per_eV_and_atom_of_the_conductor": 0.429, "the_bulk's_density_of_states": 0.239, "work_function_eV": 3.9, "excess_energy_eV_per_atom": 0.211, "excess_energy_per_nominal_surface_J_m2": 2.01}, "PBEsol": {"lengths_scaled_by": 0.9945, "ballistic_conductance_along": {"[010]": {"in_quanta_of_2e2_over_h_per_nm_of_width": 5.89, "per_area_of_the_cross_section_per_fOhm_m2": 0.263, "the_bulk's_per_fOhm_m2": 0.263, "over_the_bulk's": 1.0, "quanta_with_the_chemical_potential_shifted_by_eV": {"-0.2": 8.5, "-0.1": 7.64, "+0.1": 5.86, "+0.2": 6.36}, "conductivity_over_the_bulk's_if_all_states_had_one_lifetime": 0.624}, "[100]": {"in_quanta_of_2e2_over_h_per_nm_of_width": 5.03, "per_area_of_the_cross_section_per_fOhm_m2": 0.224, "the_bulk's_per_fOhm_m2": 0.254, "over_the_bulk's": 0.884, "quanta_with_the_chemical_potential_shifted_by_eV": {"-0.2": 6.0, "-0.1": 5.05, "+0.1": 4.83, "+0.2": 4.78}, "conductivity_over_the_bulk's_if_all_states_had_one_lifetime": 0.439}}, "density_of_states_at_the_chemical_potential_per_eV_and_atom_of_the_conductor": 0.594, "the_bulk's_density_of_states": 0.261, "work_function_eV": 3.97, "excess_energy_eV_per_atom": 0.226, "excess_energy_per_nominal_surface_J_m2": 2.17}, "RPBE": {"lengths_scaled_by": 1.0103, "ballistic_conductance_along": {"[010]": {"in_quanta_of_2e2_over_h_per_nm_of_width": 5.42, "per_area_of_the_cross_section_per_fOhm_m2": 0.238, "the_bulk's_per_fOhm_m2": 0.252, "over_the_bulk's": 0.943, "quanta_with_the_chemical_potential_shifted_by_eV": {"-0.2": 8.6, "-0.1": 7.51, "+0.1": 5.89, "+0.2": 6.15}, "conductivity_over_the_bulk's_if_all_states_had_one_lifetime": 0.613}, "[100]": {"in_quanta_of_2e2_over_h_per_nm_of_width": 4.75, "per_area_of_the_cross_section_per_fOhm_m2": 0.208, "the_bulk's_per_fOhm_m2": 0.243, "over_the_bulk's": 0.857, "quanta_with_the_chemical_potential_shifted_by_eV": {"-0.2": 5.83, "-0.1": 4.77, "+0.1": 4.98, "+0.2": 4.64}, "conductivity_over_the_bulk's_if_all_states_had_one_lifetime": 0.455}}, "density_of_states_at_the_chemical_potential_per_eV_and_atom_of_the_conductor": 0.528, "the_bulk's_density_of_states": 0.273, "work_function_eV": 3.78, "excess_energy_eV_per_atom": 0.187, "excess_energy_per_nominal_surface_J_m2": 1.73}}, "agreement_on_the_conductance_per_area": {"[010]": {"range_across_methods_as_percent_of_their_mean": 11, "it_is": "within 3% of the bulk's in at least one method"}, "[100]": {"range_across_methods_as_percent_of_their_mean": 8, "it_is": "below the bulk's in every method"}}, "inside_the_film": {"about": "In r²SCAN. The shares of the conductance along [010] weigh each state by its projections on the atoms' spheres, which favour d orbitals.", "layers": 28, "spacings_of_the_top_layers_in_the_bulk_and_here_A": [[0.082, -0.095], [1.051, 0.934], [0.082, 0.261]], "percent_of_the_conductance_by_layer_from_the_top": [["Ti", 9.0], ["Si", 0.4], ["Si", 0.5], ["Ti", 7.7], ["Ti", 6.4], ["Si", 0.5], ["Si", 0.5], ["Ti", 5.0], ["Ti", 6.7], ["Si", 0.4], ["Si", 0.4], ["Ti", 6.3], ["Ti", 5.9], ["Si", 0.5], ["Si", 0.5], ["Ti", 5.9], ["Ti", 6.3], ["Si", 0.4], ["Si", 0.4], ["Ti", 6.7], ["Ti", 5.0], ["Si", 0.5], ["Si", 0.5], ["Ti", 6.4], ["Ti", 7.7], ["Si", 0.5], ["Si", 0.4], ["Ti", 9.0]]}, "structure_in_r²SCAN": {"repeat_A": [[3.633, 0.0, 0.0], [0.0, 6.5106, 0.0]], "currents'_directions": {"[010]": [1.0, 0.0, 0.0], "[100]": [0.0, -1.0, 0.0]}, "atoms_A": [["Ti", 0.908, -1.348, 7.658], ["Si", 2.725, -3.032, 7.564], ["Si", 2.725, 0.276, 8.498], ["Ti", 0.908, -4.349, 8.759], ["Ti", 2.725, -2.081, 10.034], ["Si", 0.908, -0.259, 10.063], ["Si", 0.908, -3.521, 11.159], ["Ti", 2.725, 1.168, 11.172], ["Ti", 0.908, -1.129, 12.497], ["Si", 2.725, -2.955, 12.594], ["Si", 2.725, 0.313, 13.615], ["Ti", 0.908, -4.382, 13.72], ["Ti", 2.725, -2.086, 14.997], ["Si", 0.908, -0.262, 15.067], ["Si", 0.908, -3.517, 16.133], ["Ti", 2.725, 1.17, 16.203], ["Ti", 0.908, -1.127, 17.48], ["Si", 2.725, -2.942, 17.585], ["Si", 2.725, 0.301, 18.606], ["Ti", 0.908, -4.384, 18.703], ["Ti", 2.725, -2.087, 20.028], ["Si", 0.908, -0.266, 20.041], ["Si", 0.908, -3.515, 21.137], ["Ti", 2.725, 1.175, 21.166], ["Ti", 0.908, -1.094, 22.441], ["Si", 2.725, -2.979, 22.702], ["Si", 2.725, 0.224, 23.636], ["Ti", 0.908, -4.604, 23.542]]}, "run_times": ["r²SCAN relaxation of a bulk crystal, in VASP, 2 runs (8 atoms): 117 to 236 s each on 16 vCPUs (AMD EPYC).", "r²SCAN bands of a bulk crystal, in VASP (8 atoms): 3,842 s on 32 vCPUs (AMD EPYC).", "PBEsol relaxation of a bulk crystal, in VASP, 2 runs (8 atoms): 34 to 178 s each on 16 vCPUs (Intel Xeon).", "PBEsol bands of a bulk crystal, in VASP (8 atoms): 1,099 s on 32 vCPUs (AMD EPYC).", "RPBE relaxation of a bulk crystal, in VASP, 2 runs (8 atoms): 49 to 155 s each on 16 vCPUs (AMD EPYC, Intel Xeon).", "RPBE bands of a bulk crystal, in VASP (8 atoms): 1,544 s on 32 vCPUs (AMD EPYC).", "PBEsol relaxation of a film, in VASP, 2 runs (28 atoms): 1,021 to 2,126 s each on 32 vCPUs (AMD EPYC, Intel Xeon).", "r²SCAN relaxation of a film, in VASP (28 atoms): 1,956 s on 32 vCPUs (AMD EPYC).", "r²SCAN single point of a film, in VASP, 2 runs (28 atoms): 1,108 to 1,866 s each on 32 vCPUs (Intel Xeon).", "r²SCAN bands of a film, in VASP (28 atoms): 3,635 s on 32 vCPUs (AMD EPYC).", "r²SCAN single point of a bulk crystal, in VASP (8 atoms): 549 s on 16 vCPUs (AMD EPYC).", "PBEsol bands of a film, in VASP (28 atoms): 1,646 s on 32 vCPUs (AMD EPYC).", "PBEsol single point of a bulk crystal, in VASP (8 atoms): 243 s on 16 vCPUs (AMD EPYC).", "RPBE bands of a film, in VASP (28 atoms): 1,521 s on 32 vCPUs (Intel Xeon).", "RPBE single point of a bulk crystal, in VASP (8 atoms): 233 s on 16 vCPUs (Intel Xeon)."]}